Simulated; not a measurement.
{"subject": "Segregation of Ti in place of W to the (112)[1-10] symmetric tilt boundary of WSi2 (C11b)", "series": ["Guests in place of W at the (112)[1-10] symmetric tilt boundary of WSi2 (C11b), in which the guest changes", "Ti in place of W at the grain boundaries of WSi2 (C11b), in which the boundary changes"], "method": "Plane-wave PAW r²SCAN, at a cutoff of 360 eV, with no spin–orbit coupling, zero-point energy or entropy. The periodic cell has 168 sites and one guest for every 0.82 nm² of the boundary, 9.1 Å from its images. Its size is fixed, and its second boundary, whose atoms are held, is 14.1 Å away. The learned potential PET-MAD proposed forms at the boundary from 20 starts. r²SCAN relaxed 2 of those forms, mostly the likeliest to be lowest. The perfect crystal, in a cell of 81 sites, was searched likewise. Throughout, the perfect crystal included, the guest replaces one W atom. It may prefer another sort of site, which isn't compared here. A guest beside a vacancy wasn't tried, and a large one may lie lower there. Relaxations ran to 0.015 eV/Å, looser than the program's default, on 5 k-points with a Gaussian smearing of 0.25 eV. Each energy is a single point on 24 k-points, at a smearing of 0.15 eV, with a search for lower electronic states, extrapolated to no smearing. In those the program solves a few k-points and interpolates to the rest, which isn't its default, and the search's trials take a coarser mesh. The other cells' meshes are about as dense. The other methods are such single points on r²SCAN's lowest structures, scaled to their own volume of WSi2: PBEsol (330 eV, lengths × 0.9988) and RPBE (330 eV, lengths × 1.011). Neighbours are an element's atoms up to 1.25 times as far as its nearest. A Bader charge is left out where the program warned that the basins are ill-defined. A segregation energy is a form's energy less that of the guest's lowest form in the perfect crystal, so a negative one means that the boundary binds it. The perfect crystal's lowest form was also relaxed in r²SCAN in a cell of 432 sites. That changes its lowest energy by -0.06 eV in r²SCAN, -0.05 eV in PBEsol and -0.04 eV in RPBE, and the segregation energies count from there. Whether the guest would dissolve or precipitate isn't tested.", "known_errors": "In our tests on 6 cases in conducting compounds, twice the area moved the lowest segregation energy by 0.03 eV on average (3% of the mean size, and at most 0.05 eV), and the change in the work of separation by 0.02 eV on average (2% of the mean size, and at most 0.03 eV). Harder searches on other potentials found a form over 0.05 eV lower, in the bulk or at the boundary, in 1 of 20 random cases, and on the faces in 1 of 20. The wider cells were of NiAl, RuAl and TiN, the searches were in those, ZrN and TaN, and neither had a silicide or an antisite. In MoSi2 and WSi2 a defect's energy can converge slowly with the cell's size. So a weak binding's sign may differ at a lower coverage. ", "lab_check": "Too few measurements could be compared to pass or fail our segregation energies in conducting compounds. Against the only one, a loosely measured free energy in NiAl, r²SCAN bound the guest too strongly, by 438% of the measured size.", "clean_boundary": {"method": "r²SCAN", "crystal": "C11b", "disorientation_deg": 60.27, "energy_J_m2": 1.663, "excess_volume_A": 0.39, "work_of_separation_J_m2": 3.43, "roomiest_hole_radius_A": 2.3, "roomiest_hole_radius_in_the_bulk_A": 1.74, "repeat_in_coincidence_cells": 1, "found_by": "A search of 8,055 trials on interatomic potentials, ranked by the learned PET-MAD, varied the grains' slide, the boundary's number of atoms and its repeat, at the crystal's composition. r²SCAN relaxed the lowest candidates, and this is the lowest of those that ended soundly, or the simplest that ties with it. Another form lies within 3% of its energy."}, "in_the_perfect_crystal": [{"form": "in place of W", "r²SCAN": {"site_without_the_guest": {"neighbours": "10 Si at a mean 2.61 Å and 4 W at a mean 3.21 Å", "Voronoi_volume_A3": 13.4}, "guest_to_neighbours_A": {"Si": [2.58, 2.58, 2.6, 2.6, 2.6, 2.6, 2.6, 2.6, 2.6, 2.6], "W": [3.23, 3.23, 3.23, 3.23]}, "guest_Voronoi_volume_A3": 13.2, "largest_move_of_the_host_A": 0.03, "guest_Bader_charge_e": 1.18}}], "at_the_boundary": [{"form": "in place of W, on the plane (the roomiest site)", "such_places_per_nm2": 4.88, "r²SCAN": {"site_without_the_guest": {"neighbours": "10 Si at a mean 2.69 Å and 4 W at a mean 3.38 Å", "Voronoi_volume_A3": 15.7}, "guest_to_neighbours_A": {"Si": [2.57, 2.57, 2.66, 2.66, 2.72, 2.72, 2.72, 2.72, 2.76, 2.76], "W": [3.4, 3.4, 3.41, 3.41]}, "guest_Voronoi_volume_A3": 15.6, "largest_move_of_the_host_A": 0.04, "segregation_energy_eV": -0.81}}, {"form": "in place of W, 2.2 Å from the plane (the tightest site)", "such_places_per_nm2": 9.75, "r²SCAN": {"site_without_the_guest": {"neighbours": "9 Si at a mean 2.59 Å and 4 W at a mean 3.27 Å", "Voronoi_volume_A3": 14.6}, "guest_to_neighbours_A": {"Si": [2.45, 2.52, 2.61, 2.61, 2.61, 2.61, 2.62, 2.63, 2.63], "W": [3.2, 3.2, 3.36, 3.36]}, "guest_Voronoi_volume_A3": 14.6, "largest_move_of_the_host_A": 0.04, "segregation_energy_eV": -0.03}}], "lowest_form": {"segregation_energy_eV": {"r²SCAN": -0.81, "PBEsol": -0.69, "RPBE": -0.7}, "agreement": "The methods agree on the sign. In r²SCAN, PBEsol and RPBE the boundary binds the guest. They span 0.12 eV, or 15% of the largest."}, "cohesion": {"method": "The cell is parted at the weakest cut that was found for the clean boundary (others may be as weak) by 13 Å of vacuum, with a dipole correction, and relaxed. The change in the work of separation is the guest's energy on the faces less that in its lowest form at the boundary (Rice and Wang's measure), so a positive one strengthens it and a negative one embrittles it. This is ideal brittle parting, with no plasticity, and it matters only as far as the guest gathers there. r²SCAN relaxed 2 of the potential's forms on the faces.", "lab_check": "Too few measurements could be compared to pass or fail our changes to cohesion in conducting compounds. r²SCAN had the right sign for 0 of 2 guests that mechanical tests find to strengthen NiAl's boundaries, or for 2 of 2 with the guest left where the cut finds it. No other compound was checked.", "with_the_guest_in_its_lowest_form_on_or_just_under_either_face": {"form": "in place of W, 0.8 Å beneath the outermost plane of a face that ends in Si, though open to the vacuum", "r²SCAN": {"site_without_the_guest": {"neighbours": "7 Si at a mean 2.55 Å and 2 W at a mean 3.15 Å"}, "guest_to_neighbours_A": {"Si": [2.53, 2.53, 2.6, 2.61, 2.63, 2.68, 2.68], "W": [3.15, 3.15]}, "largest_move_of_the_host_A": 0.15, "guest_Bader_charge_e": 1.33, "change_in_work_function_eV": 0.01, "segregation_energy_eV": -0.61}, "change_in_work_of_separation_eV_per_guest": {"r²SCAN": 0.21, "PBEsol": 0.18, "RPBE": 0.17}, "at_this_coverage": {"r²SCAN": {"J_m2": 0.04, "percent_of_the_clean_work": 1.2}}, "agreement": "The methods agree on the sign. In r²SCAN, PBEsol and RPBE it raises the work of separation of the boundary. They span 0.04 eV, or 19% of the largest."}, "with_the_guest_left_where_that_cut_finds_it": "the same form"}, "structure": {"about": "The lowest form at the boundary, relaxed in r²SCAN, in Å, from the guest outwards. The boundary is normal to z.", "cell": [[9.084, 0.0, 0.0], [4.542, 9.029, 0.0], [0.0, 0.0, 28.266]], "atoms": "Ti 0.00 0.00 0.00; Si 0.00 -2.20 -1.32; Si 0.00 -2.20 1.32; Si 0.00 2.30 1.33; Si 0.00 2.30 -1.33; Si -2.27 1.02 1.11; Si -2.27 1.02 -1.11; Si 2.27 1.02 -1.11; Si 2.27 1.02 1.11; Si 0.00 -0.03 -2.76; Si 0.00 -0.03 2.76; W -2.28 -1.18 -2.24; W -2.28 -1.18 2.24; W 2.28 -1.18 -2.24; W 2.28 -1.18 2.24; Si -2.26 -3.48 1.12; Si -2.26 -3.48 -1.12; Si 2.27 -3.48 -1.12; Si 2.27 -3.48 1.12; Si -2.27 1.08 -3.56; Si -2.27 1.08 3.56; Si 2.27 1.08 -3.56; Si 2.27 1.08 3.56; W 4.54 0.00 0.00; W -2.27 3.34 -2.22; W -2.27 3.34 2.22; W 2.27 3.34 -2.22; W 2.27 3.34 2.22; W 0.00 2.22 -4.13; W 0.00 2.22 4.13; W 0.00 -2.31 -4.12; W 0.00 -2.31 4.12; Si -4.54 -2.21 1.34; Si -4.54 -2.21 -1.34; Si 0.00 4.47 -2.76; Si 0.00 4.47 2.76; Si 4.54 2.29 -1.34; Si 4.54 2.29 1.34; Si -4.54 -0.03 -2.76; Si -4.54 -0.03 2.76; Si -2.27 -1.18 -4.77; Si -2.27 -1.18 4.77; Si 2.27 -1.18 -4.77; Si 2.27 -1.18 4.77; Si 0.00 -0.04 -5.42; Si 0.00 -0.04 5.42; Si -2.27 -3.44 -3.56; Si -2.27 -3.44 3.56; Si 2.27 -3.44 -3.56; Si 2.27 -3.44 3.56; Si -2.27 3.34 -4.77; Si -2.27 3.34 4.77; Si 2.27 3.34 -4.77; Si 2.27 3.34 4.77; W 4.54 4.49 0.00; W -4.54 -4.50 0.00; W 4.54 2.22 -4.11; W 4.54 2.22 4.11; W -4.54 -2.30 -4.12; W -4.54 -2.30 4.12; W -2.27 1.08 -6.12; W -2.27 1.08 6.12; W 2.27 1.08 -6.12; W 2.27 1.08 6.12; Si 4.54 4.48 -2.76; Si 4.54 4.48 2.76; Si 0.00 4.48 -5.42; Si 0.00 4.48 5.42; Si -4.54 -0.04 -5.42; Si -4.54 -0.04 5.42; Si 0.00 2.20 -6.72; Si 0.00 2.20 6.72; Si 0.00 -2.31 -6.72; Si 0.00 -2.31 6.72; W -2.27 -3.44 -6.12; W -2.27 -3.44 6.12; W 2.27 -3.44 -6.12; W 2.27 -3.44 6.12; Si -2.27 -1.18 -7.42; Si -2.27 -1.18 7.42; Si 2.27 -1.18 -7.42; Si 2.27 -1.18 7.42; W 0.00 -0.06 8.04; W 0.00 -0.06 -8.04; Si 4.54 4.48 -5.42; Si 4.54 4.48 5.42; Si 4.54 2.20 -6.72; Si 4.54 2.20 6.72; Si -4.54 -2.31 -6.72; Si -4.54 -2.31 6.72; Si -2.27 3.34 7.42; Si -2.27 3.34 -7.42; Si 2.27 3.34 7.42; Si 2.27 3.34 -7.42; Si -2.27 1.06 -8.71; Si -2.27 1.06 8.71; Si 2.27 1.06 -8.71; Si 2.27 1.06 8.71; W 0.00 4.46 8.04; W 0.00 4.46 -8.04; W -4.54 -0.06 8.04; W -4.54 -0.06 -8.04; Si 0.00 2.20 9.38; Si 0.00 2.20 -9.38; Si -2.27 -3.45 8.71; Si -2.27 -3.46 -8.71; Si 2.27 -3.46 -8.71; Si 2.27 -3.45 8.71; Si 0.00 -2.32 9.38; Si 0.00 -2.32 -9.38; W 4.54 4.46 -8.04; W 4.54 4.46 8.04; W -2.27 -1.19 10.04; W -2.27 -1.19 -10.04; W 2.27 -1.19 -10.04; W 2.27 -1.19 10.04; Si 0.00 -0.06 -10.58; Si 0.00 -0.06 10.58; Si 4.54 2.20 9.38; Si 4.54 2.20 -9.38; Si -4.54 -2.32 9.38; Si -4.54 -2.32 -9.38; W -2.27 3.32 10.04; W -2.27 3.32 -10.04; W 2.27 3.32 10.04; W 2.27 3.32 -10.04; Si 0.00 4.46 -10.58; Si 0.00 4.46 10.58; Si -4.54 -0.06 -10.58; Si -4.54 -0.06 10.58; Si -2.27 1.05 11.37; Si -2.27 1.05 -11.37; Si 2.27 1.05 11.37; Si 2.27 1.05 -11.37; Si -2.27 -3.46 11.37; Si -2.27 -3.46 -11.37; Si 2.27 -3.46 11.37; Si 2.27 -3.46 -11.37; W 0.00 2.19 -11.92; W 0.00 2.19 11.92; W 0.00 -2.32 11.92; W 0.00 -2.32 -11.92; Si 4.54 4.46 -10.58; Si 4.54 4.46 10.58; W 4.54 2.19 11.92; W 4.54 2.19 -11.92; W -4.54 -2.32 11.92; W -4.54 -2.32 -11.92; Si 0.00 -0.01 -13.01; Si 0.00 -0.01 13.01; Si -2.27 -1.28 -12.79; Si -2.27 -1.28 12.79; Si 2.27 -1.28 -12.79; Si 2.27 -1.28 12.79; Si -2.27 3.23 -12.79; Si -2.27 3.23 12.79; Si 2.27 3.23 -12.79; Si 2.27 3.23 12.79; Si 0.00 4.51 -13.01; Si 0.00 4.51 13.01; Si -4.54 -0.01 -13.01; Si -4.54 -0.01 13.01; W -2.27 1.01 14.13; W 2.27 1.01 14.13; Si 4.54 4.51 -13.01; Si 4.54 4.51 13.01; W -2.27 -3.50 14.13; W 2.27 -3.50 14.13"}, "run_times": ["relaxations with the learned potential PET-MAD, which propose the guest's sites, 3 runs (81 to 168 atoms): 69 to 111 s each on 16 vCPUs (Intel Xeon).", "r²SCAN relaxation, 11 runs (81 to 168 atoms): 35 to 726 s each on 8 vCPUs (AMD EPYC, Intel Xeon).", "r²SCAN single point, with a search for lower electronic states, in the DFT code, 4 runs (81 atoms): 218 to 828 s each on 8 vCPUs (AMD EPYC, Intel Xeon).", "PBEsol stresses of the perfect crystal, for its lattice, in the DFT code (3 atoms): 22 s on 16 vCPUs (AMD EPYC).", "PBEsol single point, with a search for lower electronic states, in the DFT code, 4 runs (81 atoms): 87 to 191 s each on 8 vCPUs (AMD EPYC, Intel Xeon).", "RPBE stresses of the perfect crystal, for its lattice, in the DFT code (3 atoms): 25 s on 16 vCPUs (AMD EPYC).", "RPBE single point, with a search for lower electronic states, in the DFT code, 4 runs (81 atoms): 119 to 217 s each on 8 vCPUs (AMD EPYC, Intel Xeon).", "r²SCAN single point, with a search for lower electronic states, in the DFT code, 3 runs (168 atoms): 501 to 964 s each on 16 vCPUs (AMD EPYC, Intel Xeon).", "PBEsol single point, with a search for lower electronic states, in the DFT code, 2 runs (168 atoms): 264 to 321 s each on 16 vCPUs (Intel Xeon).", "RPBE single point, with a search for lower electronic states, in the DFT code, 2 runs (168 atoms): 315 to 515 s each on 16 vCPUs (AMD EPYC, Intel Xeon).", "r²SCAN single point, with a search for lower electronic states, in the DFT code (168 atoms): 48 s on one H200.", "r²SCAN single point, with a search for lower electronic states, in the DFT code, 3 runs (168 to 432 atoms): 55 to 112 s each on one H100.", "PBEsol single point, with a search for lower electronic states, in the DFT code, 4 runs (168 to 432 atoms): 26 to 29 s each on one H100.", "RPBE single point, with a search for lower electronic states, in the DFT code, 4 runs (168 to 432 atoms): 29 to 33 s each on one H100.", "r²SCAN relaxation (432 atoms): 17 s on one H100."]}